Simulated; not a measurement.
{"formula": "PdCrO2", "space_group": "R-3m", "property": "phonon-limited electrical resistivity", "method": {"name": "Harmonic phonons and their coupling to each spin's electrons by linear response in PBEsol, without spin–orbit coupling, and then the Boltzmann equation with the spins held in the ground state's order, whose result our own script scales to the converged plasma energies", "program": "dft", "known_error": "It leaves out magnons and disorder of the spins, and in our tests it gave 0.24 to 0.79 times the measured resistivities of seven magnets that are ordered at 300 K, and Fe's current a polarisation of 21%, against 77% measured in a film (arXiv:2412.20531)."}, "notes": ["The mesh of phonons stands for a supercell 13 Å wide.", "The resistivity that is given without an axis is the inverse of the conductivity's mean over directions, any mean free path is a mean too, and each plasma energy a root mean square.", "Magnons and disorder of the spins are left out. They add to the resistivity and mix the two spins' currents, the more so the nearer the ordering temperature is, which isn't calculated here.", "A magnet's phonons are interpolated plainly, with no correction from the mesh for the Fermi surface, which can put λ a fifth or more off.", "These numbers are for spins that are held in order, which can itself make directions differ. If the real crystal orders only below 300 K, or not at all, then at 300 K its current isn't polarised, and any disordered moments may scatter more than the phonons do.", "It's in PBEsol since we don't run r²SCAN's linear response on magnets.", "The remaining notes are on the crystal's structure and ground state.", "Without a U, r²SCAN can turn an insulating oxide or halide with moments into a metal.", "r²SCAN can give a metal moments that are too large, or that the real one lacks, and can choose the wrong order."], "caution": "Some of these results are doubtful; see the notes after them.", "structure": {"cell": {"a": 2.917, "c": 18.17}, "sites": [["Pd", "3a", 0, 0, 0], ["Cr", "3b", 0, 0, 0.5], ["O", "6c", 0, 0, 0.1106]], "relaxed_in": "r²SCAN", "starting_structure": "a calculated one from the Materials Project"}, "values": {"resistivity_300K_microohm_cm": 6.9, "principal_resistivity_300K_microohm_cm": [4.4, 4.8, 580], "current_weighted_mean_free_path_300K_nm": 37, "size_of_the_currents_spin_polarisation_percent": 0, "carriers_by_spin": {"each": {"plasma_energy_eV": 2.4, "states_at_fermi_level_per_eV_per_atom": 0.071, "electron_phonon_coupling_lambda": 0.068, "transport_electron_phonon_coupling": 0.073}}}, "measured": ["The measured Néel temperature is 37.5 K, by heat capacity, on a polycrystal (Takatsu et al., arXiv:0903.5206, 2009).", "The measured resistivity is 8.2 μΩ cm, in the basal plane, at 295 K, from the resistance of cut bars, on single crystals (Hicks et al., arXiv:1504.08104, 2015).", "A measured resistivity includes scattering by defects, and in a magnet by spins.", "Measured: resistivity 8.2 μΩ cm (delafossite, paramagnetic, single crystal, in the basal plane, 295 K, transport on bar-shaped crystals).", "Measured: resistivity 9 μΩ cm (delafossite, in the basal plane, 295 K, electrical transport)."], "ground_state": {"method": "r²SCAN", "program": "dft", "energy_above_hull_meV_per_atom": 0, "magnetic_order": "antiferromagnetic"}, "notes_on_the_results": {"notes": ["The values aren't for the structure given, but for the one to which it relaxes again in PBEsol, where its volume is 3.7% smaller and its cell's proportions change by 2%. The moments within its atoms' spheres are 10% below the ground state's.", "The two spins conduct alike along every direction, so the current isn't polarised.", "Any mean free path isn't scaled to the converged plasma energies, and its convergence wasn't checked. With an eighth of the points on the mesh for the Fermi surface, the resistivity differs by up to 3%. For any spin that carries much of the current, the full mesh's density of states is within 3% of the converged one. The phonons' own mesh wasn't refined. At q = (0, 0, 1.5), q = (0, 0.25, 0.5), q = (0, 0.25, −1), q = (0.25, 0.12, 0.5), q = (0.25, 0.12, −1) and q = (0.25, −0.13, 1.5) in the reciprocal axes of the cell that is given, where a distortion would double the magnetic cell, the phonons are merely interpolated, so an instability there could be missed.", "It has few states at the Fermi level, so the values depend strongly on where PBEsol puts the bands' edges.", "The remaining notes are on the crystal's structure and ground state.", "A non-collinear magnetic order, of which none was calculated, is likely to be lower.", "In its magnetic order, a distortion strains the crystal by up to 0.5% and shifts atoms by up to 0.02 Å, which is averaged out in the structure that is given."]}, "run_times": {"this_property": ["PBEsol single point (16 atoms, 48 k-points, spin-polarised): 10 s on 4 vCPUs (Intel Xeon).", "PBEsol single point (16 atoms, 528 k-points, spin-polarised): 16 s on 16 vCPUs (AMD EPYC).", "PBEsol relaxation (16 atoms, 224 k-points, spin-polarised, 7 steps): 20 s on 16 vCPUs (AMD EPYC).", "PBEsol DFPT electron–phonon coupling with its ground state and Boltzmann resistivity (16 atoms, 324 k-points, 12-point q-mesh, 6,144-point fine k- and q-mesh, spin-polarised): 1.9 h on 60 vCPUs (Intel Xeon).", "Together these used 116 vCPU-hours."]}}